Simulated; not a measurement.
{"property": "cleavage", "host": "Os", "host_structure": "hcp", "plane": "(0 0 0 1)", "series": ["The cleavage of hcp Os", "The cleavage of hcp crystals on (0 0 0 1)"], "definition": "The work of separation is the energy to part the crystal at a cut, per unit area, and so is the sum of the two new faces' energies. The rigid one moves the two sides apart with no atom relaxed, and the traction is its slope with the opening. The cut is the one with the lowest relaxed work that was found in the plane's own cell, and the lowest work also counts any wider cell that was searched. Griffith's toughness is the stress intensity at which a sharp mode-I crack on this plane releases the lowest work, by anisotropic elasticity in plane strain. It is given as a range over the directions of the crack's front. It leaves out lattice trapping and plastic flow, so a ductile metal's real toughness is far higher. The z axis is the plane's normal, so a slab's upper face is (0 0 0 1).", "method": "r²SCAN in VASP 6.6.1 (a patched build), on 8 atoms that are 17.3 Å thick, in a cell of 2.74 × 2.74 Å at 60°, with about 12.5 Å of vacuum once they're apart. The learned potential PET-MAD ranked 1 cut of the plane's own cell, and searched the lowest for other forms, in 32 relaxations from shakes and bursts of heat. It searched 1 doubled cell and the 2×2 one likewise, for reconstructions and stepped cuts, in 179 more. r²SCAN then relaxed the starts that are listed, and every value and structure here is DFT's. No atom was added or removed, and a reconstruction of a longer period would be missed. Proposed forms in which a layer peels off, or a whole dense plane of a clean face slides onto other sites, were left out, since in a metastable crystal they begin another phase. The slab's middle, with 2 of its atoms, was held as in the crystal. The rest was relaxed on 169 k-points, and the energy is on 432 k-points, with Methfessel–Paxton smearing of 0.16 eV and, where its faces differ, a dipole correction. A relaxation had that only if the slab has a gap and its two vacuum levels differ by over 1 eV. The closed cell has the same points in the plane, and its cut was opened by lengthening its third vector, with fewer points along that as it opens, which can move the curve's tail by up to 3% of the work. All values are from plane waves to 600 eV and the PAW dataset Os_sv_GW. Stresses were corrected for the basis's Pulay stress. Moments, parallel on each face, were tried on any d elements among the atoms that lose bonds. A magnetic state is given if it's over 4 meV lower, so where moments are just setting in, a traction can be too high by a few per cent of the peak. PBEsol, RPBE and r²SCAN+rVV10 repeated the key energies, and the traction at r²SCAN's peak, as single points on its structures, strained to their own lattices, but for r²SCAN+rVV10, which is on r²SCAN's. The other functionals had the starting moments of r²SCAN's magnetic states, and tried no others. Bader's charges are from critic2. Neighbours are listed out to 3.26 Å, or to 1.22 times the nearest one's distance if that is more, and gaps are those on the k-mesh. There is no spin–orbit coupling, zero-point motion or temperature.", "known_errors": "The main method missed its check against published measurements, most of them taken from abstracts or at second hand: Griffith's toughness was off by 64% (1.3 MPa√m) at the median of 12 measured planes of metallic crystals, and too low in 9, as plastic flow adds to the real one, and the order was right in 60% of the pairs whose measurements differ by over 30%. The plane of lowest toughness was one that is seen to cleave most readily in 36 of 47 crystals. In a sample of planes, a finer k-mesh or a thicker slab moved the work by under 1%, but by 3% where a face reconstructs deeply. Single points in a second code, our DFT code, on the same structures gave most works within 2%, and all within about 4%. With dispersion a slab still attracts its images: twice the vacuum raised such functionals' works by up to 0.013 J/m², which is 3% of a layered crystal's. A harder search of the wider cells was then added wherever a wider form competes, except in metallic elements, but such a plane may have a still lower one. The traction is that of the cut of the lowest rigid work, and on the learned potential another cut's peak is over 10% lower in 4% of planes.", "rigid_work_of_separation_J_per_m2": {"r2SCAN": 6.67, "PBEsol": 7.0, "RPBE": 5.78, "r2SCAN+rVV10": 7.55}, "relaxed_work_of_separation_J_per_m2": {"r2SCAN": 6.45, "PBEsol": 6.8, "RPBE": 5.59, "r2SCAN+rVV10": 7.31}, "agreement_on_the_lowest_work": "The methods span 1.72 J/m², or 26% of their mean size.", "peak_traction_GPa": {"r2SCAN": 49.0, "PBEsol": 50.6, "RPBE": 43.7, "r2SCAN+rVV10": 51.5}, "agreement_on_the_traction": "The methods span 7.8 GPa, or 16% of their mean size.", "opening_at_the_peak_r2SCAN_ang": 0.45, "Griffith_toughness_r2SCAN_MPa_sqrt_m": [2.23, 2.23], "stiffness_along_the_normal_r2SCAN_GPa": 882, "cut": {"bonds_broken_in_the_cell": "3 Os–Os of 2.68 Å", "outermost_atoms": "1 Os on both faces", "gap_between_its_atomic_planes_ang": 2.16, "bonds_broken_per_nm2": 46.2, "rigid_work_per_broken_bond_r2SCAN_eV": 0.9}, "perfect_crystal_r2SCAN": {"space_group": "P6_3/mmc (194)", "conventional_cell_to_which_the_indices_refer": {"a_ang": 2.738, "c_ang": 4.316, "gamma": 120.0}, "atoms": [{"element": "Os", "neighbours_ang": "6 Os at 2.675, 6 Os at 2.738", "bader_charge_e": 0.0}]}, "rigid_opening_r2SCAN": {"columns": ["opening_ang", "energy_J_per_m2", "traction_GPa"], "rows": ["0 | 0.0 | -0.28", "0.15 | 0.267 | 32.0", "0.3 | 0.871 | 45.8", "0.45 | 1.593 | 49.0", "0.6 | 2.321 | 47.5", "0.8 | 3.221 | 42.4", "1.05 | 4.177 | 34.1", "1.4 | 5.17 | 22.9", "1.9 | 5.995 | 11.0", "2.6 | 6.452 | 3.45", "3.6 | 6.628 | 0.73", "apart | 6.674 | –"]}, "starts_on_the_coarser_mesh_r2SCAN": [{"start": "the rigid cut", "work_J_per_m2": 6.45, "ended": "as the one given"}, {"start": "a shake of the best", "work_J_per_m2": 6.45}], "relaxed_slab_r2SCAN": {"work_function_eV": 5.35, "outermost_atoms_of_either_face": [{"element": "Os", "depth_ang": 0.0, "moved_outwards_ang": -0.07, "moved_sideways_ang": 0.0, "neighbours_ang": "3 Os at 2.611, 6 Os at 2.738", "bader_charge_e": -0.08}, {"element": "Os", "depth_ang": 2.08, "moved_outwards_ang": 0.01, "moved_sideways_ang": 0.0, "neighbours_ang": "3 Os at 2.611, 3 Os at 2.674, 6 Os at 2.738", "bader_charge_e": 0.09}], "structure": {"cell_ang": [[2.738, 0.0, 0.0], [1.369, 2.371, 0.0], [0.0, 0.0, 27.6]], "atoms_ang": ["Os -1.369 -0.790 6.323", "Os -1.369 0.790 8.402", "Os -1.369 -0.790 10.559", "Os -1.369 0.790 12.724", "Os -1.369 -0.790 14.883", "Os -1.369 0.790 17.048", "Os -1.369 -0.790 19.205", "Os -1.369 0.790 21.284"]}}, "run_times": ["r²SCAN relaxation of the crystal, in VASP (2 atoms): 495 s on 16 vCPUs (AMD EPYC).", "a search of cuts and their faces on the learned potential PET-MAD (8 atoms): 73 s on 16 vCPUs (Intel Xeon).", "r²SCAN relaxation of a slab, in VASP (8 atoms): 283 s on 16 vCPUs (AMD EPYC).", "r²SCAN trial of moments, in VASP (8 atoms): 279 s on 16 vCPUs (Intel Xeon).", "r²SCAN relaxation of a slab, from a shake, in VASP (8 atoms): 1,399 s on 16 vCPUs (AMD EPYC).", "r²SCAN single point of the closed cell, in VASP (8 atoms): 186 s on 16 vCPUs (AMD EPYC).", "r²SCAN single point of a slab, in VASP, 2 runs (8 atoms): 225 to 357 s each on 16 vCPUs (AMD EPYC).", "r²SCAN single point of a partly opened cut, in VASP, 10 runs (8 atoms): 221 to 386 s each on 16 vCPUs (AMD EPYC).", "PBEsol relaxation of the crystal, in VASP (2 atoms): 101 s on 16 vCPUs (AMD EPYC).", "PBEsol single point of the closed cell, in VASP (8 atoms): 61 s on 16 vCPUs (AMD EPYC).", "PBEsol single point of a slab, in VASP, 2 runs (8 atoms): 89 to 128 s each on 16 vCPUs (AMD EPYC, Intel Xeon).", "PBEsol single point of a partly opened cut, in VASP (8 atoms): 111 s on 16 vCPUs (AMD EPYC).", "RPBE relaxation of the crystal, in VASP (2 atoms): 75 s on 16 vCPUs (AMD EPYC).", "RPBE single point of the closed cell, in VASP (8 atoms): 84 s on 16 vCPUs (AMD EPYC).", "RPBE single point of a slab, in VASP, 2 runs (8 atoms): 67 to 99 s each on 16 vCPUs (AMD EPYC, Intel Xeon).", "RPBE single point of a partly opened cut, in VASP (8 atoms): 105 s on 16 vCPUs (AMD EPYC).", "r²SCAN+rVV10 single point of the closed cell, in VASP (8 atoms): 228 s on 16 vCPUs (Intel Xeon).", "r²SCAN+rVV10 single point of a slab, in VASP, 2 runs (8 atoms): 251 to 373 s each on 16 vCPUs (AMD EPYC).", "r²SCAN+rVV10 single point of a partly opened cut, in VASP (8 atoms): 391 s on 16 vCPUs (AMD EPYC).", "a search of faces in a wider cell on the learned potential PET-MAD, 2 runs (16 to 32 atoms): 124 to 368 s each on 16 vCPUs (AMD EPYC).", "r²SCAN phonons and stiffness of the unstrained crystal, in VASP (36 atoms): 4,980 s on 32 vCPUs (Intel Xeon)."]}